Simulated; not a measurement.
{"formula": "Rb2Ba2IrO6", "space_group": "C2/m", "property": "refractive index and optical absorption", "method": {"name": "r²SCAN by independent particles, moved to HSE06's gap, without excitons, local fields, phonons or spin–orbit coupling", "program": "our DFT code", "known_error": "We have no test on magnets, and in our tests on 54 other crystals with direct gaps over 1.2 eV, it missed the refractive index measured below the gap by 3% on average."}, "notes": ["Spin–orbit coupling, which is left out, may change the gap and this spectrum.", "The onsets share the error of HSE06's gap. In our one test on a magnet of a 4d or 5d metal HSE06's gap was about 2 eV wider than the measured one, and in 44 magnetic insulators of 3d metals it missed by 0.7 eV on average.", "The remaining notes are on the crystal's structure and ground state.", "With spin–orbit coupling a gap in r²SCAN is usually too narrow, so it needn't be nearer the real one than the gap without.", "The magnetic orders were compared without spin–orbit coupling, which is strong on Ir, and can change which is lowest.", "r²SCAN can choose the wrong magnetic order, or give one to a crystal that really has none."], "caution": "Some of these results are doubtful; see the notes after them.", "values": {"refractive_index_at_long_wavelengths": 2.03, "electronic_permittivity": 4.13, "refractive_index_at_589_nm": 2.28, "refractive_index_at_589_nm_by_polarisation": {"perpendicular to the ab plane": 2.13, "at 22° from b": 2.31, "at 22° from a": 2.39}, "birefringence_at_long_wavelengths": 0.128, "birefringence_at_589_nm": 0.253, "abbe_number": null, "onset_of_direct_absorption_at_1_per_μm_eV": 2.33, "onset_above_band_gap_eV": 0.1, "onset_of_direct_absorption_at_10_per_μm_eV": 2.43, "direct_absorption_at_589_nm_per_μm": 0, "efficiency_of_an_ideal_solar_cell_0.5_μm_thick_by_direct_absorption_percent": 11.5}, "structure": {"cell": {"a": 6.472, "b": 10.736, "c": 6.751, "beta": 104.88}, "sites": [["Rb", "4g", 0, 0.1589, 0], ["Ba", "4h", 0, 0.3386, 0.5], ["Ir", "2c", 0, 0, 0.5], ["O", "4i", 0.1954, 0, 0.3202], ["O", "8j", 0.1744, 0.1309, 0.6658]], "relaxed_in": "r²SCAN", "starting_structure": "a calculated one from the Alexandria database"}, "ground_state": {"method": "r²SCAN", "program": "our DFT code", "energy_above_hull_meV_per_atom": 56, "magnetic_order": "antiferromagnetic"}, "repeats": [{"of": "an absorption spectrum", "report": ["Where the record gives no value, any figure that this repeat has for it isn't a value either.", "Optical spectrum by independent particles, in VASP with r²SCAN, on the structure that r²SCAN relaxed in our DFT code, without excitons, local fields, phonons or spin–orbit coupling. It takes from our DFT code what the highest bands add to ε₁. VASP's own direct gap at our DFT code's k-point is 1.11 eV, against 1.10 in our DFT code. VASP's spectrum is moved to the first run's gaps in HSE06, which weren't repeated here.", "It gives: Kane energy of the transition across the least direct gap, 0.00 eV; photon energy at which absorption reaches 1 per μm, 2.33 eV; height of the onset of absorption above the band gap, 0.09 eV; absorption coefficient at 589 nm, 0.00 per μm; spread of the onset of absorption between polarisations, 0.04 eV; refractive index at 589 nm, 2.28; electronic permittivity by independent particles, 4.13; long-wave birefringence by independent particles, 0.129; limiting solar efficiency of a film 500 nm thick, 11.8%.", "What follows moves so much on a coarser k-mesh that VASP's result doesn't count as converged, and so it is set aside: birefringence at 589 nm, 0.255 (0.249 on the coarser).", "A run of VASP's spectrum on a denser k-mesh didn't finish."]}], "notes_on_the_results": {"notes": ["Every transition is moved up by 1.14 eV, which makes the least direct gap 2.24 eV, as in HSE06. That is also its band gap, to within 0.02 eV.", "The transition across r²SCAN's least direct gap is forbidden or nearly so: its Kane energy 2|p|²/m is under 0.01 eV. No transition at that point up to 3.0 eV higher has a mean Kane energy of 1 eV.", "The polarisations' onsets lie close together: their spread, from where one reaches 1 per μm to where all do, is 0.03 eV.", "Up to 9 eV, the mean ε₂, smoothed by 0.1 eV, has 5 peaks, of which the lowest in energy and the most prominent are 2.7 at 2.5 eV, 6.3 at 3.7 eV, 3.5 at 6.7 eV and 4.1 at 8.1 eV.", "The mean index doesn't rise from 656 nm to 486, where it is 2.19 and 1.65, so it has no Abbe number.", "Sunlight (AM1.5G) offers 10.0 mA/cm² above the band gap of 2.23 eV, of which a film 500 nm thick on a mirror, with no reflection at its front, absorbs 6.5. With only the radiative loss of a perfect absorber with that gap, a film's efficiency would be 11.5%. That is as uncertain as the absorption near the edge.", "The shift exceeds the gap that it corrects, so the strength of the absorption near the edge is uncertain. Where that absorption is strong, the index is uncertain too, even at long wavelengths. In a magnet one shift for all transitions is crude, and those within an ion's own shell, which colour many such crystals, are missing. If p, d or f levels of Ir form a band edge, spin–orbit coupling mixes them, which can brighten a weak or forbidden transition, though not one that parity forbids.", "The remaining notes are on the crystal's structure and ground state.", "Without a U, the gap in r²SCAN of a compound with moments on an open d shell can be several times too narrow."]}, "run_times": {"this_property": ["Our DFT code, HSE06 single point with band energies (22 atoms, 18 k-points, bands at 6 k-points, spin-polarised): 2.2 min on 16 vCPUs (Intel Xeon).", "Our DFT code, r²SCAN single point with independent-particle optics (22 atoms, 96 k-points, 208 bands, k·p interpolation between the k-points, spin-polarised): 2.5 min on 16 vCPUs (Intel Xeon).", "Our DFT code, r²SCAN single point with independent-particle optics (22 atoms, 96 k-points, 1 k-point for the optics, 61 empty bands, spin-polarised): 53 s on 16 vCPUs (Intel Xeon).", "Together these used 90 vCPU-minutes."]}}